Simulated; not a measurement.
{"formula": "Ga2Te3", "space_group": "Imm2", "property": "refractive index and optical absorption", "method": {"name": "r²SCAN+rVV10 by independent particles, moved to HSE06's gap, without excitons, local fields, phonons or spin–orbit coupling", "program": "dft", "known_error": "In our tests on 54 crystals with direct gaps over 1.2 eV, it missed the refractive index measured below the gap by 3% on average, while Abbe numbers were about a quarter too high, and absorption near the edge was often only half the measured."}, "notes": ["If p, d or f levels of Te form a band edge, spin–orbit coupling mixes them, which can brighten a weak or forbidden transition, though not one that parity forbids, and can shrink the spread between polarisations.", "Coordinates of k are in the reciprocal axes of the conventional cell.", "The remaining notes are on the crystal's structure and ground state.", "Without spin–orbit coupling, a narrow gap in r²SCAN+rVV10 of a compound of Sb, Te, Hg or Tl can be too wide as well as too narrow."], "caution": "Some of these results are doubtful; see the notes after them.", "structure": {"cell": {"a": 4.155, "b": 12.533, "c": 6.013}, "sites": [["Ga", "4d", 0, 0.1613, 0], ["Te", "2a", 0, 0, 0.2603], ["Te", "4d", 0, 0.3439, 0.2208]], "relaxed_in": "r²SCAN+rVV10", "starting_structure": "a calculated one from the Materials Project"}, "values": {"refractive_index_at_long_wavelengths": 3.05, "electronic_permittivity": 9.33, "refractive_index_at_589_nm": 3.53, "refractive_index_at_589_nm_by_polarisation": {"along a": 3.19, "along b": 3.62, "along c": 3.76}, "birefringence_at_long_wavelengths": 0.093, "birefringence_at_589_nm": 0.576, "abbe_number": null, "onset_of_direct_absorption_at_1_per_μm_eV": 1.29, "onset_above_band_gap_eV": 0.34, "onset_of_direct_absorption_at_10_per_μm_eV": 2.44, "direct_absorption_at_589_nm_per_μm": 3.3, "efficiency_of_an_ideal_solar_cell_0.5_μm_thick_by_direct_absorption_percent": 21.1}, "ground_state": {"method": "r²SCAN+rVV10", "program": "dft", "energy_above_hull_meV_per_atom": 11, "magnetic_order": "none"}, "notes_on_the_results": {"notes": ["Every transition is moved up by 0.44 eV, which makes the least direct gap 1.18 eV, as in HSE06. The band gap in HSE06 is 0.95 eV, and without phonons nothing is absorbed between the two.", "The transition across r²SCAN+rVV10's least direct gap, at the zone-boundary point k = (0, 1, 0), is weak: its Kane energy 2|p|²/m is 0.06 eV, as a mean over polarisations (0.19 along a, 0.00 along b and 0.00 along c). The first transition at that point whose mean Kane energy is 1 eV or more lies 2.53 eV higher.", "Some polarisation reaches 1 per μm at 1.22 eV, and at 2.01 eV all of them do, a spread of 0.79 eV. By axis, it is first reached at 1.22 eV along a, 2.01 eV along b and 1.67 eV along c.", "Up to 8 eV, the mean ε₂, smoothed, has peaks of 1.1 at 1.6 eV and 14 at 4.9 eV.", "Light of 589 nm lies above the direct gap, so the index there is the real part of a complex one, which we haven't tested and which can change fast with the wavelength. The mean index rises by 0.5368 from 656 to 486 nm, for an Abbe number of 4.7, which doesn't count, since the crystal absorbs at or near those wavelengths.", "Sunlight (AM1.5G) offers 51.0 mA/cm² above the band gap of 0.95 eV, of which a film 500 nm thick on a mirror, with no reflection at its front, absorbs 35.1 by direct transitions. With only the radiative loss of a perfect absorber with that gap, a film's efficiency would be 21.1%.", "Spin–orbit coupling, which is left out, narrows the least direct gap by 0.12 eV, and may move the onsets by as much.", "The onsets share the error of HSE06's gap. In our tests on 27 semiconductors to which it gave under 1 eV, HSE06 missed the measured gap by 0.2 eV on average.", "The remaining notes are on the crystal's structure and ground state.", "The crystal lies 11 meV per atom above another structure of this formula, one from the Materials Project in space group Cc."]}, "run_times": {"this_property": ["HSE06 single point with band energies (5 atoms, 135 k-points, bands at 6 k-points): 32 s on 16 vCPUs (AMD EPYC).", "r²SCAN+rVV10 single point with independent-particle optics, 2 runs (5 atoms, 192 k-points): 30 s (1 k-point for the optics, 9 empty bands) and 4.7 min (28 empty bands) on 4 vCPUs (AMD EPYC).", "Together these used 29 vCPU-minutes."]}}